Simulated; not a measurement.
{"formula": "Na2Mg(SO3)2·2H2O", "space_group": "P-1", "property": "Seebeck coefficient against doping and temperature", "of": {"carriers": "holes"}, "method": {"name": "Boltzmann equation at a constant relaxation time, on HSE06's bands with spin–orbit coupling, as our own script fitted them to its levels and r²SCAN's", "program": "The DFT code and BoltzTraP2 26.3.1", "known_error": "In our only tests with gaps over 1 eV in r²SCAN, on three oxides and TiCoSb, whose gaps reach 2.2 eV, it fell short of all 14 measured coefficients, typically by a third."}, "notes": ["BoltzTraP2 interpolated the bands from 195 k-points that symmetry leaves distinct, and misses further points near the edges by about 1 meV.", "Each mass is that of one parabolic band with as many holes and the same conductivity or Seebeck coefficient.", "The values without an axis are for grains of all orientations side by side. In so low a symmetry the axes are the conductivity's principal ones, which are found anew at each doping and temperature.", "While one sign of carrier conducts, the coefficient depends on how the relaxation time changes with energy, and not on its length. The second set of values has scattering in proportion to the density of states, which in doped crystals missed measurements by more, nearly always falling short, and sometimes had the wrong sign.", "Doping only moves the Fermi level in the static crystal's bands, which is crude at 10²¹ per cm³. Phonon drag and polarons are left out, and whether the crystal can be so doped or so heated isn't calculated.", "The remaining notes are on the crystal's structure and ground state.", "The gap in r²SCAN+rVV10 is typically 20 to 30% too narrow, by our tests."], "caution": "Some of these results are doubtful; see the notes after them.", "structure": {"cell": {"a": 5.164, "b": 5.786, "c": 7.448, "alpha": 103.07, "beta": 109.42, "gamma": 106.35}, "sites": [["Na", "2i", 0.1571, 0.4933, 0.8228], ["Mg", "1a", 0, 0, 0], ["H", "2i", 0.2295, 0.2624, 0.3961], ["H", "2i", 0.3562, 0.4585, 0.2999], ["S", "2i", 0.424, 0.0962, 0.7572], ["O", "2i", 0.1792, 0.307, 0.2719], ["O", "2i", 0.2333, 0.7986, 0.14], ["O", "2i", 0.3434, 0.185, 0.9359], ["O", "2i", 0.3553, 0.2723, 0.6376]], "relaxed_in": "r²SCAN+rVV10", "starting_structure": "a calculated one from the Materials Project"}, "values": {"net_doping_per_cm3": [1e+18, 1e+19, 1e+20, 1e+21], "seebeck_coefficient_microvolt_per_K": {"300 K": [798, 600, 401, 197], "600 K": [819, 620, 422, 219], "900 K": [861, 663, 464, 267]}, "seebeck_coefficient_with_scattering_by_density_of_states_microvolt_per_K": {"300 K": [808, 610, 412, 215], "600 K": [870, 672, 474, 277], "900 K": [953, 754, 556, 362]}, "seebeck_coefficient_by_axis_microvolt_per_K": {"best conducting": {"300 K": [785, 587, 388, 184], "600 K": [803, 604, 405, 203], "900 K": [879, 681, 484, 296]}, "second": {"300 K": [818, 620, 421, 217], "600 K": [839, 641, 442, 240], "900 K": [835, 636, 436, 225]}, "third": {"300 K": [804, 606, 407, 205], "600 K": [822, 624, 426, 223], "900 K": [874, 675, 477, 281]}}, "conductivity_over_relaxation_time_1e18_per_ohm_m_s": {"300 K": [0.0011, 0.011, 0.11, 1.0], "600 K": [0.00069, 0.0069, 0.068, 0.64], "900 K": [0.00056, 0.0056, 0.055, 0.53]}, "conductivity_over_relaxation_time_by_axis_1e18_per_ohm_m_s": {"best conducting": {"300 K": [0.0019, 0.019, 0.19, 1.7], "600 K": [0.0011, 0.011, 0.1, 0.96], "900 K": [0.00082, 0.0082, 0.082, 0.79]}, "second": {"300 K": [0.0011, 0.011, 0.11, 1.1], "600 K": [0.00078, 0.0078, 0.077, 0.74], "900 K": [0.00066, 0.0065, 0.065, 0.61]}, "third": {"300 K": [0.00035, 0.0035, 0.035, 0.33], "600 K": [0.00022, 0.0022, 0.022, 0.21], "900 K": [0.00019, 0.0019, 0.019, 0.18]}}, "fermi_level_below_the_valence_band_top_eV": {"300 K": [-0.2, -0.14, -0.08, -0.02], "600 K": [-0.44, -0.32, -0.2, -0.08], "900 K": [-0.68, -0.5, -0.32, -0.13]}, "conductivity_mass_in_electron_masses": {"300 K": [25, 25, 25, 27], "600 K": [41, 41, 41, 44], "900 K": [51, 51, 51, 54]}, "seebeck_mass_in_electron_masses": {"300 K": [11, 11, 10, 9.4], "600 K": [6.2, 6.2, 6.2, 5.7], "900 K": [5.7, 5.7, 5.7, 5.6]}, "highest_power_factor_over_relaxation_time_1e10_W_per_m_K2_s": {"300 K": 4.1, "600 K": 3.1, "900 K": 3.8}, "doping_at_that_power_factor_per_cm3": {"300 K": 1e+21, "600 K": 1e+21, "900 K": 1e+21}, "seebeck_coefficient_at_that_power_factor_microvolt_per_K": {"300 K": 197, "600 K": 219, "900 K": 267}, "gap_of_these_bands_eV": 6.64}, "ground_state": {"method": "r²SCAN+rVV10", "program": "dft", "energy_above_hull_meV_per_atom": 55, "magnetic_order": "none"}, "notes_on_the_results": {"notes": ["The holes are so heavy that they may hop rather than move in bands, which the calculation assumes.", "The bands are r²SCAN's, corrected by a fit to HSE06's own levels at 50 k-points. Near the edges the fit misses a point that is left out of it by about 1 meV, on average.", "The bands have a gap of 6.64 eV, against a gap of 5.65 eV in r²SCAN with spin–orbit coupling.", "Within 0.3 eV of their top, the valence bands have maxima at the zone-boundary point k = (0, 0, 0.5) (one valley) and at the zone-boundary point k = (0.5, 0, −0.5) (one valley, 0.23 eV lower). Here k is in the reciprocal axes of the conventional cell. Valleys with a barrier of under 15 meV between them count as one.", "The highest power factor is sought among the dopings of 10¹⁷ to 10²¹ per cm³ that give the coefficient the carriers' own sign, and leave the Fermi level within 0.5 eV of the gap. At 300, 600 and 900 K it is still rising at one of those limits."]}, "run_times": {"this_property": ["r²SCAN single point (17 atoms, 60 k-points): 11 s on 4 vCPUs (AMD EPYC).", "r²SCAN single point (17 atoms, 210 k-points): 13 s on 16 vCPUs (AMD EPYC).", "r²SCAN single point with band energies, 2 runs (17 atoms, 60 k-points): 6 s (bands at 53 k-points) and 12 s (bands at 191 k-points) on 16 vCPUs (AMD EPYC).", "r²SCAN+SOC single point with band energies, 5 runs (17 atoms, 60 k-points): from 7 s (bands at 8 k-points) to 62 s (bands at 84 k-points) on 16 vCPUs, summing to 2.6 min.", "Gaussian-process model of a hybrid's correction to the bands, 3 runs: 1 s each on 4 vCPUs (Intel Xeon), summing to 3 s.", "HSE06+SOC single point with band energies, 2 runs (17 atoms, 24 k-points, light settings): 1.8 min (bands at 16 k-points) and 2.5 min (bands at 20 k-points) on 16 vCPUs (Intel Xeon).", "BoltzTraP2, band interpolation and Boltzmann transport (17 atoms, 7 bands, 195 irreducible k-points): 4 s on 4 vCPUs (Intel Xeon).", "BoltzTraP2, band interpolation and search for valleys (17 atoms, 7 bands, 195 irreducible k-points): 2 s on 4 vCPUs (Intel Xeon).", "Together these used 2.0 vCPU-hours."]}}